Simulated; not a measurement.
{"formula": "K2CrU2Se6", "space_group": "C2/m", "property": "Bader charges", "method": {"name": "r²SCAN+rVV10, with Bader's analysis of the density", "program": "our DFT code", "known_error": "In our tests on over 100 crystals, our DFT code's and VASP's mean charges of an element differed by 0.01 e in the median, and by about 0.3 e at most, in perchlorates, where our DFT code's match a calculation with all the electrons."}, "notes": ["A Bader charge is not an oxidation state: in a salt it's usually smaller, and in an alloy it also counts how the atoms share the space.", "Our own script averages the atoms' charges, and gives any maximum of the density on a bond between two like atoms of a non-metal or metalloid to those atoms.", "The values leave out spin–orbit coupling.", "The remaining notes are on the crystal's structure and ground state.", "A partly filled 5f shell has several states in r²SCAN, and a calculation can end in one that is up to 0.1 eV per atom above the lowest, with another gap and another ranking of the magnetic orders.", "The ground state's moments on uranium are the spins alone, without the orbital moments that spin–orbit coupling brings. The real moments on uranium, and their order, may be quite different, or they may vanish.", "r²SCAN puts the filled 5f levels of uranium too high and the empty ones too low, so the real gap may be much wider than r²SCAN's.", "The ground state's two gaps alone don't show whether spin–orbit coupling has inverted the bands.", "r²SCAN+rVV10 can choose the wrong magnetic order, or give one to a crystal that really has none."], "caution": "The crystal's structure or ground state is in some doubt; see the notes after the results.", "values": {"mean_charges_e": {"K": 0.81, "Cr": 1.27, "U": 1.92, "Se": -1.12}, "mean_basin_volumes_Å3": {"K": 22.3, "Cr": 11.7, "U": 21.4, "Se": 36.8}}, "structure": {"cell": {"a": 7.112, "b": 12.001, "c": 8.052, "beta": 107.58}, "sites": [["K", "4g", 0, 0.1726, 0], ["Cr", "2c", 0, 0, 0.5], ["U", "4h", 0, 0.3328, 0.5], ["Se", "4i", 0.2383, 0, 0.3039], ["Se", "8j", 0.2237, 0.1541, 0.7]], "relaxed_in": "r²SCAN+rVV10", "starting_structure": "a calculated one from the Alexandria database"}, "ground_state": {"method": "r²SCAN+rVV10", "program": "our DFT code", "energy_above_hull_meV_per_atom": 59, "magnetic_order": "ferromagnetic", "kind_of_order_is_decided_in_this_method": false}, "notes_on_the_results": {"notes": ["The basins leave out 2% of the cell, where the density is under 0.001 electrons per bohr³.", "The remaining notes are on the crystal's structure and ground state.", "The magnetic order is undecided, since the lowest states are too close to rank with confidence."]}, "run_times": {"this_property": ["Our DFT code, r²SCAN+rVV10 single point with Bader charges (11 atoms, 288 k-points, spin-polarised): 4.1 min on 16 vCPUs (Intel Xeon)."]}}